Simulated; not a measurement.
{"formula": "RuSi", "space_group": "Pm-3m", "property": "plasma frequency and Fermi velocity", "method": {"name": "r²SCAN", "program": "The DFT code and BoltzTraP2 26.3.1", "known_error": "In our tests on 28 metals, its plasma frequencies missed the measured ones by 13% in the median and were mostly too high, most of all in the magnets Fe and FeSn, at 1.7 and 2.6 times the measured."}, "notes": ["The remaining notes are on the crystal's structure and ground state.", "A real form can lie above another if it is made at high pressure or temperature. DFT can also misrank two forms, as r²SCAN puts rutile above anatase, and hcp Co above bcc."], "caution": "Some of these results are doubtful; see the notes after them.", "structure": {"cell": {"a": 2.913}, "sites": [["Ru", "1a", 0, 0, 0], ["Si", "1b", 0.5, 0.5, 0.5]], "relaxed_in": "r²SCAN", "starting_structure": "a calculated one from the Materials Project"}, "values": {"plasma_frequency_eV": null, "rms_fermi_velocity_1e5_m_per_s": null, "resistivity_times_mean_free_path_1e-16_ohm_m2": null}, "ground_state": {"method": "r²SCAN", "program": "dft", "energy_above_hull_meV_per_atom": 10, "magnetic_order": "none"}, "notes_on_the_results": {"notes": ["BoltzTraP2 interpolated the bands from 1785 irreducible k-points. The sums over the Fermi surface are at 300 K, without spin–orbit coupling. The plasma frequency is Drude's, unscreened. All electrons are taken to have one mean free path λ, which isn't calculated. Correlations that make electrons heavier are left out. The figures below failed a check, so they are only a guide, and aren't given as values.", "The plasma frequency is 5.46 eV in all directions. The root-mean-square velocity is 10.9 × 10⁵ m/s.", "The resistivity times λ is 19.1 × 10⁻¹⁶ Ω m² in all directions.", "These figures aren't quite converged: between the two densest k-meshes that were used, the plasma frequency differs by 4%.", "These figures fail our check of the slopes at some points, where the interpolated ones are about 6% too shallow.", "The remaining notes are on the crystal's structure and ground state.", "The crystal lies 10 meV per atom above another structure of this formula, one from the Materials Project in space group P2_13."]}, "run_times": {"this_property": ["r²SCAN single point with band energies, 7 runs (2 atoms, 2,048 k-points): from 1 s (bands at 110 k-points) to 4 s (bands at 320 k-points) on 4 vCPUs (AMD EPYC), summing to 20 s.", "BoltzTraP2, band interpolation and Boltzmann transport, 4 runs (2 atoms, 3 bands): from 6 s (110 irreducible k-points) to 39 s (1,785 irreducible k-points) on 4 vCPUs (AMD EPYC), summing to 62 s.", "Together these used 5.5 vCPU-minutes."]}}